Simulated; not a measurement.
{"formula": "Ca2SnSe3", "space_group": "Immm", "property": "electronic permittivity and Born charges", "method": {"name": "HSE06 perturbation theory, with the ions held, on the structure from r²SCAN+rVV10", "program": "dft", "known_error": "In our tests of HSE06 on 19 crystals without moments, the electronic permittivity was typically 2% from the measured one, and at worst 35% too low."}, "notes": ["The indices and the reflectance, at normal incidence, hold well below the gap and above the vibrations, and the polarisability is by Clausius and Mossotti's relation. A single permittivity is a mean over directions, and the single index and the reflectance follow from the mean electronic permittivity. The principal indices are listed lowest first, and the birefringence is their spread.", "Tensors have x along a and y in the plane of a and b, and a Born tensor is that of the atom at its site's listed position, with a row for each direction of the field. An element's sites are numbered in the structure's order.", "The structure's stability wasn't tested in HSE06.", "The values leave out spin–orbit coupling.", "The remaining notes are on the crystal's structure and ground state.", "The gap in r²SCAN+rVV10 is typically 20 to 30% too narrow, by our tests."], "caution": "Some of these results are doubtful; see the notes after them.", "structure": {"cell": {"a": 4.2, "b": 5.942, "c": 12.692}, "sites": [["Ca", "4i", 0, 0, 0.3346], ["Sn", "2a", 0, 0, 0], ["Se", "2d", 0.5, 0, 0.5], ["Se", "4j", 0.5, 0, 0.1707]], "relaxed_in": "r²SCAN+rVV10", "starting_structure": "a calculated one from the Alexandria database"}, "values": {"electronic_permittivity": 8.69, "refractive_index": 2.95, "principal_refractive_indices": [2.643, 2.704, 3.433], "birefringence": 0.791, "reflectance_below_the_gap": 0.244, "electronic_polarisability_Å3_per_formula_unit": 27.2, "electronic_permittivity_tensor": [[7.31, 0, 0], [0, 11.8, 0], [0, 0, 6.98]], "born_charges_e": [{"site": "Ca", "mean": 2.28, "tensor": [[2.26, 0, 0], [0, 2.07, 0], [0, 0, 2.51]]}, {"site": "Sn", "mean": 4.57, "tensor": [[4.31, 0, 0], [0, 5.94, 0], [0, 0, 3.46]]}, {"site": "Se1", "mean": -3.52, "tensor": [[-2.15, 0, 0], [0, -6.15, 0], [0, 0, -2.27]]}, {"site": "Se2", "mean": -2.81, "tensor": [[-3.34, 0, 0], [0, -1.97, 0], [0, 0, -3.11]]}]}, "ground_state": {"method": "r²SCAN+rVV10", "program": "dft", "energy_above_hull_meV_per_atom": 39, "magnetic_order": "none"}, "notes_on_the_results": {"notes": ["Those differ slightly, which adds to the error of any difference between the runs, and can by itself fail a check.", "The field's first k-mesh was too coarse, so HSE06's response is from a finer one.", "Where the gap without exact exchange is narrow or closed, as it is here, HSE06's electronic permittivity can be far off."]}, "run_times": {"this_property": ["HSE06 single point (6 atoms, 24 k-points): 8 s on 16 vCPUs (AMD EPYC).", "HSE06 DFPT permittivity and Born charges with their ground state (6 atoms, 24 k-points): 5.2 min on 16 vCPUs (Intel Xeon).", "HSE06 DFPT permittivity and Born charges with their ground state (6 atoms, 135 k-points, 2,560-point non-uniform k-mesh for the field's response in a reduced basis, 12-point k-mesh for the exact exchange in that response): 31 min on 32 vCPUs (Intel Xeon).", "r²SCAN DFPT permittivity and Born charges with their ground state (6 atoms, 24 k-points): 45 s on 4 vCPUs (Intel Xeon).", "r²SCAN DFPT permittivity and Born charges with their ground state (6 atoms, 120 k-points, 540-point k-mesh for the density and further k-points of its own for the field's response): 21 s on 16 vCPUs (AMD EPYC).", "Together these used 18 vCPU-hours."]}}